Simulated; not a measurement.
{"formula": "BaFeNiAs2", "space_group": "I-4m2", "property": "orbital make-up of the electronic states", "method": {"name": "r²SCAN, with Löwdin's projections of the states", "program": "our DFT code", "known_error": "In our tests on 61 crystals, our DFT code and VASP agreed within 0.05 eV on a centre and 1 point on a share nine times in ten, but another choice of orbitals often changes a share by 10 to 60% of itself, and typically moves a centre by 0.1 eV, or by 0.3 for an early metal's d and 0.7 for a metal's p."}, "notes": ["Our DFT code projects the states on free atoms' orbitals, made orthogonal by Löwdin's method, and our own script averages over energy, so counts and shares are approximate.", "A shell's centre is the mean energy of the middle 80% of its filled states, over all its element's atoms, and its marks are the means around their 10% and 90% points. Its count includes its share of the bonds, so a formally empty shell has one too.", "Energies are from the Fermi level, and states are counted down to −12 eV, or −17 for Ba 5p, As 4s and As 4p. A shell may have gaps between its marks, so its centre is a mean and needn't be a level. Weight in a distant band can pull a mark far out, and the centre too.", "Densities of states are of both spins, and are converged to about 5%, except beside narrow peaks and in dips. Those at the Fermi level are averaged over about 0.1 eV, so beside a steep edge they take in its tail.", "The rest of the states lies in shells that aren't named, such as most elements' outer s, or in no orbital, as between the atoms. Most metals' empty p shells aren't projected on, so their neighbours' counts and shares take in part of that weight.", "The empty d shell of Ba is projected on for the shares, and not for the counts.", "The d shell of Ba is wide enough to take in part of the neighbours' states, so its weight at the Fermi level can be too high.", "These states are calculated without spin–orbit coupling, which would split Ba 5p.", "The remaining notes are on the crystal's structure and ground state.", "r²SCAN can give a metal moments that are too large, or that the real one lacks, and can choose the wrong order."], "structure": {"cell": {"a": 4.053, "c": 12.54}, "sites": [["Ba", "2a", 0, 0, 0], ["Fe", "2c", 0, 0.5, 0.25], ["Ni", "2d", 0, 0.5, 0.75], ["As", "4e", 0, 0, 0.3486]], "relaxed_in": "r²SCAN", "starting_structure": "a calculated one from the Open Quantum Materials Database"}, "values": {"filled_shells": {"Ba 5p": {"electrons_per_atom": 6.0, "centre_eV": -13.93, "lower_mark_eV": -14.3, "upper_mark_eV": -13.0}, "Fe 3d": {"electrons_per_atom": 6.7, "centre_eV": -2.87, "lower_mark_eV": -4.6, "upper_mark_eV": -0.7}, "Ni 3d": {"electrons_per_atom": 8.9, "centre_eV": -1.86, "lower_mark_eV": -3.6, "upper_mark_eV": -0.7}, "As 4s": {"electrons_per_atom": 1.7, "centre_eV": -11.4, "lower_mark_eV": -12.5, "upper_mark_eV": -8.1}, "As 4p": {"electrons_per_atom": 4.2, "centre_eV": -3.51, "lower_mark_eV": -5.3, "upper_mark_eV": -1.0}}, "states_at_the_fermi_level_per_eV_per_atom": 0.6, "mean_states_per_eV_per_atom_in_ranges_from_the_fermi_level": {"−1.5 to 0 eV": 0.94, "−0.3 to 0 eV": 0.77, "0 to 0.3 eV": 0.5, "0 to 1.5 eV": 0.61}, "shares_at_the_fermi_level_percent": {"Ni 3d": 29, "As 4p": 28, "Fe 3d": 25, "Ba 5d": 11, "As 4s": 1, "the rest": 6}, "states_at_the_fermi_level_per_eV_per_atom_of_its_element": {"Ba 5d": 0.33, "Fe 3d": 0.75, "Ni 3d": 0.88, "As 4s": 0.015, "As 4p": 0.42}}, "ground_state": {"method": "r²SCAN", "program": "our DFT code", "energy_above_hull_meV_per_atom": 0, "magnetic_order": "antiferromagnetic"}, "notes_on_the_results": {"notes": ["Within 1.5 eV of the Fermi level the density of states, per eV and atom and averaged over about 0.1 eV, is highest (1.53) at −1.05 eV. It stays above half of that from −1.78 to −0.73 eV, which reaches beyond those 1.5 eV. Within 1.5 eV of the Fermi level it is lowest (0.28) at +0.45 eV."]}, "run_times": {"this_property": ["Our DFT code, r²SCAN single point with density of states, 2 runs (10 atoms, 294 k-points, 2,028-point k-mesh for the density of states, spin-polarised): 2.3 to 2.9 min each on 16 vCPUs (AMD EPYC).", "Of these, the runs added for the analysis of the shells (methods run: r²SCAN) used 47 vCPU-minutes.", "Of these, the runs added for the analysis of the Fermi level (methods run: r²SCAN) used 37 vCPU-minutes.", "A calculation may also rest on runs that weren't added for it."]}}